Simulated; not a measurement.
{"formula": "Zr4Ru3Zn", "space_group": "Pmmm", "property": "relaxed structure and formation energy", "method": {"name": "r²SCAN", "program": "dft", "known_error": "On alloys and other crystals with few anions or none in our tests, it missed measured formation enthalpies by 0.05 eV per atom and volumes by 1.5% on average. Its competing phases and elements may have used any of our builds. Put on one zero, their energies agreed within 0.13 meV per atom in nine of ten, but about one magnetic run in fifty ended in another state."}, "notes": ["A learned potential took the relaxation's first steps, and DFT finished it. No distortion of lower symmetry was looked for, except any that an order of spins or orbitals brings, so the crystal may be unstable against one.", "The hull is built from a list of measured and predicted phases of these elements, in the same method. Most of those were relaxed by a learned potential and then loosely by DFT, which in a few left the potential's cell as it was.", "In our tests the cohesive energies of 22 transition metals missed by 0.4 eV per atom on average, and a compound carries its elements' errors in proportion.", "The states at the Fermi level are averaged over about 0.1 eV.", "A label such as Zr1 counts that element's sites, in the structure's order.", "The formation energy is relative to ω-Zr (lower in r²SCAN than its usual form), hcp Ru and hcp Zn.", "Our list of phases has no other structure of this formula, so none was compared."], "structure": {"cell": {"a": 3.27, "b": 4.63, "c": 9.288}, "sites": [["Zr", "1a", 0, 0, 0], ["Zr", "1c", 0, 0, 0.5], ["Zr", "2r", 0, 0.5, 0.2459], ["Ru", "1f", 0.5, 0.5, 0], ["Ru", "2s", 0.5, 0, 0.2492], ["Zn", "1h", 0.5, 0.5, 0.5]], "relaxed_in": "r²SCAN", "before_relaxation": {"source": "a calculated one from the Alexandria database", "space_group": "Pmmm", "cell": {"a": 3.283, "b": 4.661, "c": 9.349}, "sites": [["Zr", "1a", 0, 0, 0], ["Zr", "1c", 0, 0, 0.5], ["Zr", "2r", 0, 0.5, 0.2456], ["Ru", "1f", 0.5, 0.5, 0], ["Ru", "2s", 0.5, 0, 0.2495], ["Zn", "1h", 0.5, 0.5, 0.5]]}}, "values": {"formation_energy_eV_per_atom": -0.596, "energy_above_hull_meV_per_atom": 24, "cohesive_energy_eV_per_atom": 5.99, "band_gap_eV": 0.0, "states_at_fermi_level_per_eV_per_atom": 0.29, "unenhanced_sommerfeld_coefficient_mJ_per_K2_per_mol_of_atoms": 0.68, "density_g_per_cm3": 8.66, "volume_Å3_per_atom": 17.58, "magnetic_order": "none", "dimensions_of_bonding": 3, "is_polar": false, "nearest_neighbours_Å": {"Zr–Ru": 2.81, "Zr–Zn": 2.83}, "neighbours": {"Zr1": "8 Ru at 2.83 Å and 6 Zr (4 at 3.25 and 2 at 3.27 Å)", "Zr2": "4 Zn at 2.83 Å, 4 Ru at 2.85 Å and 6 Zr (2 at 3.27 and 4 at 3.31 Å)", "Zr3": "6 Ru (2 at 2.81 and 4 at 2.83 Å), 2 Zn at 2.87 Å and 6 Zr (2 at 3.25, 2 at 3.27 and 2 at 3.31 Å)", "Ru1": "8 Zr (4 at 2.81 and 4 at 2.83 Å) and 6 Ru at 3.27 Å", "Ru2": "8 Zr (6 at 2.83 and 2 at 2.85 Å), 4 Ru at 3.27 Å and 2 Zn at 3.28 Å", "Zn": "8 Zr (4 at 2.83 and 4 at 2.87 Å), 2 Zn at 3.27 Å and 4 Ru at 3.28 Å"}, "lowest_mixture_of_other_formulas": [{"formula": "ZrRu", "space_group": "Pm-3m", "share_of_atoms": 0.75, "formation_energy_eV_per_atom": -0.72, "structure_is_from": "the Materials Project"}, {"formula": "ZrZn", "space_group": "Pm-3m", "share_of_atoms": 0.25, "formation_energy_eV_per_atom": -0.322, "structure_is_from": "the Materials Project"}], "energy_above_that_mixture_meV_per_atom": 24}, "notes_on_the_results": {"notes": ["No lower state came from starting with parallel spins.", "Its electrons could fill whole bands, but these overlap the next by at least 1.66 eV."]}, "run_times": {"relaxation_and_ground_state": ["The learned potential PET-MAD, first guess at the structure, which DFT may not use (8 atoms): 10 s on 4 vCPUs (AMD EPYC).", "r²SCAN single point, 5 runs (8 atoms): from 12 s (240 k-points, light settings) to 23 s (616 k-points) on 4 vCPUs (AMD EPYC), summing to 89 s.", "r²SCAN relaxation, 2 runs (8 atoms): 10 s (252 k-points, 5 steps) and 13 s (616 k-points, 4 steps) on 16 vCPUs (AMD EPYC).", "r²SCAN single point with band energies (8 atoms, 288 k-points, bands at 269 k-points): 10 s on 16 vCPUs (AMD EPYC).", "Together these used 15 vCPU-minutes."]}}